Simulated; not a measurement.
{"formula": "BeH2", "space_group": "Ibam", "property": "relaxed structure and ground state", "method": {"name": "vdW-DF3-opt2", "program": "VASP 6.6.1", "in_general": "The crystal is relaxed with density functional theory in VASP, a plane-wave PAW code, using vdW-DF3-opt2, a nonlocal van der Waals functional, with spin. DFT starts from a learned potential's guess (PET-MAD or PET-OMat) where that lies near the starting structure, and from the starting structure too where the guess goes far. A few collinear magnetic orders are tried wherever a moment survives, and the relaxation keeps the starting symmetry unless such an order lowers it. All this is at 0 K, for perfectly ordered crystals, without zero-point energy, spin–orbit coupling or a Hubbard U. VASP gives the energies, forces and stresses, and our own optimiser moves the atoms and the cell, with the stress corrected for the finite cutoff."}, "values": {"volume_Å3_per_atom": 7.63, "density_g_per_cm3": 0.8, "formation_energy_eV_per_atom": -0.114, "band_gap_eV": 5.41, "least_direct_gap_eV": 5.41, "magnetic_order": "none"}, "structure": {"cell": {"a": 4.055, "b": 8.913, "c": 7.601}, "sites": [["Be", "4a", 0, 0, 0.25], ["Be", "8j", 0.1229, 0.1682, 0], ["H", "8j", 0.2282, 0.8137, 0], ["H", "16k", 0.2316, 0.0886, 0.1527]], "relaxed_in": "vdW-DF3-opt2", "starting_structure": "a measured one from the Crystallography Open Database", "before_relaxation": {"space_group": "Ibam", "cell": {"a": 4.16, "b": 9.082, "c": 7.707}, "sites": [["Be", "4a", 0, 0, 0.25], ["Be", "8j", 0.1253, 0.1699, 0], ["H", "8j", 0.2177, 0.8055, 0], ["H", "16k", 0.1949, 0.0895, 0.1515]]}}, "measured": ["Measured at an unlisted temperature: a = 4.160 Å, b = 9.082 Å and c = 7.707 Å (Smith et al., Solid State Communications 67, 491, 1988; COD 1540992). The relaxed volume is 5.7% smaller. In the measured cell, the relaxed fractional coordinates put every atom but H within 0.02 Å of its measured place, and every H within 0.16 Å. A measured place of H is often rough, above all where it was found with X-rays, which hardly see H and put it too near the atom that it is bonded to."], "notes_on_the_results": {"notes": ["Relaxed BeH₂: space group Ibam, 18 atoms in the primitive cell, 7.63 Å³ per atom, 0.80 g/cm³", "Neighbours: Be1 has 4 H at 1.43 Å [BeH₄ tetrahedron, angles 98 to 118°]. Be2 has 4 H at 1.43 Å [BeH₄ tetrahedron]. H1 has 2 Be at 1.43 Å (121° apart). H2 has 2 Be at 1.43 Å (119° apart). The shortest Be–Be distance is 2.47 Å.", "Formation energy: −0.114 eV per atom, from hcp Be (space group P6_3/mmc) and H₂ molecules.", "Magnetism: no moments survive from a start with parallel spins.", "Band gap (vdW-DF3-opt2): 5.41 eV, direct, at the zone-boundary point k = (0, 1, 0). Here k is in the reciprocal axes of the conventional cell."]}, "run_times": {"this_calculation": ["VASP, vdW-DF3-opt2 single point, 2 runs (18 atoms): 20 s (45 k-points, spin-polarised, light settings) and 20 s (144 k-points) on 32 vCPUs (Intel Xeon).", "The learned potential PET-OMat, finite-difference Hessian to precondition DFT's relaxation (18 atoms): 10 s on 4 vCPUs (AMD EPYC).", "VASP, vdW-DF3-opt2 relaxation (18 atoms, 45 k-points, 3 steps): 32 s on 32 vCPUs (Intel Xeon).", "VASP, vdW-DF3-opt2 single point with band energies (18 atoms, 81 k-points, bands at 124 k-points): 39 s on 32 vCPUs (Intel Xeon).", "Together these used 60 vCPU-minutes."]}}